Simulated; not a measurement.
{"formula": "In4Ga5", "space_group": "I4/mmm", "property": "Bader charges", "method": {"name": "r²SCAN, with Bader's analysis of the density", "program": "our DFT code", "known_error": "In our tests on over 100 crystals, our DFT code's and VASP's mean charges of an element differed by 0.01 e in the median, and by about 0.3 e at most, in perchlorates, where our DFT code's match a calculation with all the electrons."}, "notes": ["A Bader charge is not an oxidation state: in a salt it's usually smaller, and in an alloy it also counts how the atoms share the space.", "Our own script averages the atoms' charges, and gives any maximum of the density on a bond between two like atoms of a non-metal or metalloid to those atoms.", "Electrons between the atoms, as in an electride, count as an atom's unless the density has a maximum there."], "caution": "The crystal's structure or ground state is in some doubt; see the notes after the results.", "structure": {"cell": {"a": 9.009, "c": 4.813}, "sites": [["In", "8i", 0.3216, 0, 0], ["Ga", "2a", 0, 0, 0], ["Ga", "8h", 0.3436, 0.3436, 0]], "relaxed_in": "r²SCAN", "starting_structure": "a calculated one from the Alexandria database"}, "values": {"mean_charges_e": {"In": 0.12, "Ga": -0.1}, "mean_basin_volumes_Å3": {"In": 23.4, "Ga": 20.3}}, "ground_state": {"method": "r²SCAN", "program": "our DFT code", "energy_above_hull_meV_per_atom": 105, "magnetic_order": "none"}, "notes_on_the_results": {"notes": ["The remaining notes are on the crystal's structure and ground state.", "The crystal's relaxation moved far from the starting structure."]}, "run_times": {"this_property": ["Our DFT code, r²SCAN single point with Bader charges (9 atoms, 648 k-points): 17 s on 4 vCPUs (AMD EPYC)."]}}